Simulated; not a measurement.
{"material": "amorphous SiO₂/largely crystalline HfO₂ with an oxide layer of 75% Li and 25% Pr", "family": "dipole layers between amorphous silica and largely crystalline hafnia", "design": {"dopant": "Pr", "codopant": "Li", "share": 75}, "added_cations_1e14_per_cm2": {"Li": 5.44, "Pr": 1.81}, "method": "Learned potentials made this structure. NEP89 quenched the two films, and PET-MAD relaxed them, and then, with every mass set to 25 u, melted the middle of the stack at 5000 K, held it at 3200 K for 4.5 ps, cooled it to 1400 K in 9 ps and then to 100 K, and relaxed it. r²SCAN in our DFT code at 500 eV (PAW, Γ point, dipole correction) then relaxed it for up to 12 steps, towards 0.12 eV/Å. Atoms tagged 0 stayed where the potentials put them, and those tagged 2 moved as one body. The undoped stacks' and crystalline oxides' values were calculated beforehand in our DFT code, with the same PAW files. A threshold shift is the vacuum step of a blank, which is the same stack with a layer of HfO₂, less this stack's. The learned potential is poor for open 4f shells, so it melted La in place of Pr, and only the DFT relaxation tells the two apart. There Pr is trivalent, with its 4f electrons held in the core, so their levels are left out of the gap.", "check_against_measurements": "This method missed its check: for six elements, differences between mean shifts were 0.32 V off, where 0.25 was allowed and predicting no change gives 0.44. That supports a large change's direction, and not its size. The other quantities are unchecked. No measured shift was compared for Li. No measured shift was compared for Pr.", "limits": "There is no silicon channel, gate metal or fixed charge, and the layer was put at the interface by hand. The potentials have no explicit long-range electrostatics. PET-MAD's energies favour large dipoles more than r²SCAN's do, so it probably exaggerates differences between layers. The slab's free faces can set its gap. The melt's height is fixed by an assumed volume for each oxide, which the added thickness mostly repeats.", "note": "This is one small glass. Its step scatters from glass to glass by 0.6 to 1.2 V, depending on the layer, so only the mean of many is a prediction. A state's shares are as our DFT code divides it among the atoms, and another division would give other shares.", "caution": "Some of these results are doubtful; see the notes after them.", "zero_of_the_shifts": "The blank only adds HfO₂ to HfO₂, which should shift nothing, yet its vacuum step lies 0.26 ± 0.05 V from that of the stack with no layer, for an unknown cause. So the zero of these shifts is unsure by about that much, and those from the blank were mostly more negative than the measured ones.", "threshold_shift_of_all_cells_V": {"mean": -0.906, "standard_error": 0.068, "cells": 128, "mean_from_the_stack_with_no_layer": -0.641}, "r2SCAN": {"vacuum_step_hafnia_less_silica_eV": -0.443, "slab_gap_eV": 4.521, "highest_filled_state_shares": {"Si": 0.0, "O": 0.95, "Hf": 0.05, "Li": 0.0, "Pr": 0.0}, "lowest_empty_state_shares": {"Si": 0.16, "O": 0.59, "Hf": 0.2, "Li": 0.04, "Pr": 0.02}, "threshold_shift_V": -0.93, "largest_force_left_eV_per_angstrom": 0.13, "dopants": {"Li": {"effective_coordination_number": 2.92, "oxygen_bond_angstrom": 1.92, "share_of_its_oxygens_on_Si": 0.65, "share_of_its_oxygens_on_Hf": 0.65}, "Pr": {"effective_coordination_number": 5.71, "oxygen_bond_angstrom": 2.428, "share_of_its_oxygens_on_Si": 0.25, "share_of_its_oxygens_on_Hf": 0.75}}, "Si_O_Si_bridges": 41, "oxygens_on_one_Si": 14, "O_O_bonds": 0}, "structure_from_the_learned_potentials": {"cell_angstrom": [10.5, 10.5, 28.0], "elements": "Si Si Si O Si O Si O O O O Si Si Si Si O O Si O Si Si O O Si O Si O O Si O O Si O Si O Si Si O Si Si Si O O O O O O O O Si O O O O Si O O O O O O O O O O O O O O O O O O Hf Hf O O O O O O O O O Hf O O O O O O O O Hf O O O Hf O Hf O O Hf O Hf Hf Hf O O O Hf O O Hf Hf O O Hf O O Hf Hf O O O Hf Hf O O Hf Hf O Hf O O O O Hf Hf O O Hf O O O Li Li O Li Pr Li O Li O O Pr O Li", "tags": "10111100011101110101110110100110100001000111000001010100100100000101011121111211211122212221211122121122112222222211222211212111121121211212122111111111111111", "positions_angstrom": [[3.018, 7.132, 11.31], [4.583, 10.281, 6.202], [5.724, 6.098, 11.174], [9.997, 0.082, 12.271], [7.143, 8.318, 16.778], [8.102, 3.955, 10.248], [7.96, 3.932, 8.588], [3.571, 0.845, 5.444], [2.392, 4.998, 7.706], [3.442, 2.623, 11.163], [5.867, 6.861, 9.754], [8.774, 6.565, 12.057], [2.43, 1.911, 5.961], [2.11, 9.873, 10.618], [4.881, 3.007, 10.534], [0.71, 9.063, 10.005], [4.439, 0.126, 7.805], [2.082, 2.028, 11.884], [9.932, 1.533, 7.46], [7.445, 3.163, 11.62], [9.776, 1.284, 11.295], [4.466, 6.715, 12.039], [4.771, 2.489, 8.983], [3.658, 0.202, 15.269], [5.277, 4.559, 10.803], [3.667, 1.329, 8.606], [3.057, 6.34, 9.872], [2.744, 3.464, 5.533], [8.448, 7.494, 6.759], [6.166, 8.163, 15.507], [2.767, 0.464, 9.635], [3.612, 7.319, 6.489], [1.69, 6.914, 12.17], [7.721, 10.218, 6.02], [0.664, 5.128, 5.84], [2.115, 6.365, 8.537], [6.062, 6.389, 8.228], [8.784, 2.34, 12.053], [2.249, 4.91, 6.081], [8.604, 1.15, 8.314], [9.87, 1.815, 5.856], [2.017, 2.768, 13.274], [9.217, 7.425, 10.664], [9.29, 7.605, 13.185], [9.361, 3.34, 5.519], [0.924, 1.578, 5.392], [7.606, 2.42, 8.129], [9.434, 7.773, 8.037], [8.337, 8.736, 5.718], [10.246, 7.757, 9.448], [4.711, 6.505, 7.367], [6.194, 2.212, 11.103], [7.852, 10.403, 7.633], [3.723, 9.208, 14.665], [9.651, 4.77, 6.263], [9.295, 4.494, 7.835], [0.655, 6.445, 9.206], [6.132, 10.405, 5.675], [3.072, 6.178, 5.433], [2.071, 0.357, 11.964], [4.128, 8.732, 5.903], [7.008, 7.414, 7.453], [8.808, 6.131, 5.928], [6.715, 4.896, 8.217], [2.352, 7.602, 7.499], [4.456, 1.451, 14.594], [8.712, 0.802, 5.277], [3.157, 8.711, 10.944], [2.51, 1.845, 7.588], [9.072, 0.929, 9.85], [7.146, 6.318, 11.936], [0.641, 2.26, 11.032], [8.627, 1.664, 22.65], [0.156, 8.624, 17.036], [8.662, 0.037, 18.602], [4.69, 5.052, 19.009], [1.012, 6.89, 17.529], [8.597, 3.414, 20.695], [7.329, 1.697, 18.45], [6.847, 7.07, 17.803], [0.942, 8.65, 22.723], [10.057, 0.097, 17.071], [2.16, 5.048, 18.688], [10.491, 5.348, 15.359], [4.751, 5.152, 21.18], [8.63, 8.656, 22.659], [8.594, 10.403, 20.703], [9.644, 5.259, 12.422], [5.871, 3.405, 20.883], [3.381, 1.656, 22.662], [8.6, 6.914, 20.694], [4.592, 1.641, 19.046], [0.627, 6.908, 20.894], [3.267, 3.312, 18.498], [2.099, 0.622, 15.505], [3.975, 6.937, 17.032], [3.383, 8.647, 22.65], [7.341, 6.905, 22.276], [2.108, 1.571, 18.292], [10.007, 5.16, 21.181], [4.681, 3.3, 16.974], [7.074, 2.022, 15.528], [7.336, 3.41, 22.276], [3.348, 6.885, 20.702], [2.832, 7.147, 18.622], [3.364, 10.432, 18.61], [10.007, 8.655, 21.192], [3.342, 10.409, 20.705], [3.342, 3.396, 20.696], [3.381, 5.143, 22.656], [10.008, 1.657, 21.188], [0.94, 1.658, 22.718], [0.938, 5.158, 22.714], [7.338, 10.407, 22.284], [4.314, 7.315, 15.121], [9.761, 5.068, 18.942], [0.619, 3.407, 20.897], [2.092, 10.403, 22.293], [6.192, 8.653, 22.707], [0.62, 10.405, 20.91], [8.598, 3.348, 18.615], [5.723, 5.429, 17.327], [6.186, 5.156, 22.705], [5.244, 5.458, 15.327], [8.628, 5.164, 22.646], [0.6, 4.945, 17.328], [5.927, 1.624, 17.026], [8.731, 8.152, 16.382], [7.307, 4.275, 17.415], [2.09, 6.899, 22.286], [0.739, 6.654, 14.021], [2.659, 6.177, 14.57], [4.75, 1.657, 21.185], [9.62, 8.732, 18.948], [6.188, 1.662, 22.709], [9.784, 1.678, 19.133], [1.942, 9.064, 18.121], [4.759, 8.651, 21.183], [0.73, 1.695, 16.567], [5.866, 10.406, 20.899], [7.067, 9.818, 17.479], [2.091, 3.403, 22.284], [5.873, 6.902, 20.885], [1.983, 3.526, 16.62], [4.388, 0.173, 16.799], [10.192, 4.07, 11.139], [9.072, 8.666, 14.623], [10.296, 1.893, 14.84], [9.909, 8.876, 11.918], [3.512, 3.787, 14.79], [0.757, 0.578, 13.829], [9.866, 3.26, 17.036], [6.138, 1.935, 13.929], [0.57, 8.323, 15.059], [4.275, 8.644, 19.125], [8.786, 3.51, 14.725], [6.961, 3.715, 13.031], [8.546, 6.924, 18.851]]}, "structure_after_r2SCAN": {"cell_angstrom": [10.5, 10.5, 28.0], "elements": "Si Si Si O Si O Si O O O O Si Si Si Si O O Si O Si Si O O Si O Si O O Si O O Si O Si O Si Si O Si Si Si O O O O O O O O Si O O O O Si O O O O O O O O O O O O O O O O O O Hf Hf O O O O O O O O O Hf O O O O O O O O Hf O O O Hf O Hf O O Hf O Hf Hf Hf O O O Hf O O Hf Hf O O Hf O O Hf Hf O O O Hf Hf O O Hf Hf O Hf O O O O Hf Hf O O Hf O O O Li Li O Li Pr Li O Li O O Pr O Li", "tags": "10111100011101110101110110100110100001000111000001010100100100000101011121111211211122212221211122121122112222222211222211212111121121211212122111111111111111", "positions_angstrom": [[2.989, 7.134, 11.29], [4.583, 10.281, 6.202], [5.682, 6.057, 11.167], [9.938, -0.004, 12.213], [6.875, 8.172, 16.53], [8.049, 3.973, 10.22], [7.96, 3.932, 8.588], [3.571, 0.845, 5.444], [2.392, 4.998, 7.706], [3.513, 2.495, 11.236], [5.808, 6.837, 9.752], [8.74, 6.537, 11.968], [2.43, 1.911, 5.961], [2.133, 9.826, 10.584], [4.914, 2.953, 10.553], [0.731, 9.034, 9.979], [4.439, 0.126, 7.805], [2.059, 1.912, 11.771], [9.932, 1.533, 7.46], [7.517, 3.155, 11.569], [9.769, 1.193, 11.216], [4.418, 6.676, 12.057], [4.771, 2.489, 8.983], [3.336, -0.0, 14.998], [5.219, 4.521, 10.819], [3.667, 1.329, 8.606], [3.042, 6.314, 9.874], [2.744, 3.464, 5.533], [8.448, 7.494, 6.759], [5.887, 7.989, 15.271], [2.771, 0.464, 9.634], [3.612, 7.319, 6.489], [1.632, 7.023, 12.12], [7.721, 10.218, 6.02], [0.664, 5.128, 5.84], [2.115, 6.365, 8.537], [6.062, 6.389, 8.228], [8.876, 2.344, 11.969], [2.249, 4.91, 6.081], [8.604, 1.15, 8.314], [9.87, 1.815, 5.856], [1.716, 2.842, 13.01], [9.203, 7.382, 10.6], [9.196, 7.602, 13.083], [9.361, 3.34, 5.519], [0.924, 1.578, 5.392], [7.606, 2.42, 8.129], [9.434, 7.773, 8.037], [8.337, 8.736, 5.718], [10.255, 7.732, 9.426], [4.711, 6.505, 7.367], [6.241, 2.179, 11.117], [7.852, 10.403, 7.633], [3.424, 8.989, 14.436], [9.651, 4.77, 6.263], [9.295, 4.494, 7.835], [0.652, 6.429, 9.17], [6.132, 10.405, 5.675], [3.072, 6.178, 5.433], [2.071, 0.259, 11.96], [4.128, 8.732, 5.903], [7.008, 7.414, 7.453], [8.808, 6.131, 5.928], [6.715, 4.896, 8.217], [2.352, 7.602, 7.499], [4.088, 1.225, 14.242], [8.712, 0.802, 5.277], [3.22, 8.687, 10.856], [2.51, 1.845, 7.588], [9.001, 0.829, 9.828], [7.122, 6.287, 11.876], [0.669, 2.046, 10.836], [8.331, 1.503, 22.424], [-0.094, 8.471, 16.855], [8.38, -0.126, 18.378], [4.508, 4.834, 18.766], [0.738, 6.743, 17.419], [8.301, 3.253, 20.469], [7.065, 1.557, 18.216], [6.618, 6.896, 17.542], [0.647, 8.489, 22.497], [9.791, -0.054, 16.866], [1.963, 4.899, 18.478], [10.212, 5.226, 15.261], [4.456, 4.991, 20.953], [8.335, 8.495, 22.433], [8.298, 10.242, 20.477], [9.709, 5.304, 12.4], [5.576, 3.244, 20.657], [3.086, 1.495, 22.436], [8.304, 6.753, 20.468], [4.345, 1.454, 18.811], [0.331, 6.747, 20.668], [3.049, 3.147, 18.27], [1.79, 0.447, 15.263], [3.745, 6.734, 16.798], [3.087, 8.486, 22.424], [7.045, 6.744, 22.05], [1.856, 1.417, 18.097], [9.711, 4.999, 20.955], [4.472, 3.084, 16.745], [6.744, 1.733, 15.283], [7.04, 3.248, 22.05], [3.052, 6.724, 20.476], [2.594, 6.998, 18.386], [3.09, 10.269, 18.389], [9.711, 8.494, 20.966], [3.046, 10.248, 20.479], [3.047, 3.235, 20.47], [3.085, 4.982, 22.43], [9.712, 1.496, 20.962], [0.644, 1.497, 22.492], [0.642, 4.997, 22.488], [7.043, 10.246, 22.058], [4.068, 7.11, 14.87], [9.467, 4.928, 18.742], [0.324, 3.246, 20.671], [1.796, 10.242, 22.067], [5.896, 8.492, 22.481], [0.325, 10.244, 20.684], [8.326, 3.194, 18.413], [5.51, 5.248, 17.076], [5.89, 4.995, 22.479], [5.022, 5.254, 15.092], [8.332, 5.003, 22.42], [0.366, 4.802, 17.18], [5.66, 1.346, 16.828], [8.462, 8.079, 16.135], [7.155, 4.118, 17.032], [1.795, 6.738, 22.06], [0.514, 6.483, 13.893], [2.417, 5.907, 14.405], [4.455, 1.496, 20.959], [9.325, 8.576, 18.732], [5.893, 1.501, 22.482], [9.486, 1.514, 18.917], [1.696, 8.921, 17.872], [4.463, 8.49, 20.957], [0.477, 1.546, 16.388], [5.57, 10.245, 20.673], [6.746, 9.676, 17.248], [1.795, 3.242, 22.058], [5.577, 6.741, 20.659], [1.763, 3.366, 16.434], [4.063, -0.0, 16.529], [10.56, 3.674, 12.022], [8.938, 8.702, 14.445], [10.041, 1.853, 14.694], [10.108, 8.766, 11.91], [3.277, 3.61, 14.656], [0.51, 0.544, 13.721], [9.671, 3.092, 16.933], [5.845, 1.445, 13.689], [0.404, 8.161, 14.937], [4.015, 8.49, 18.889], [8.398, 3.418, 14.816], [7.047, 3.801, 12.929], [8.285, 6.774, 18.633]]}, "notes_on_the_results": {"known_limit": "Where our DFT code holds a lanthanide's 4f shell in the core, it uses pslibrary's PAW files with an added f projector. That projector was set by agreement with VASP, so a repeat in VASP isn't wholly independent. "}, "run_times": ["melt and quench of 2 cells with the learned potential PET-MAD, 64 runs (158 atoms): 2,025 to 6,160 s each on 4 vCPUs (AMD EPYC, Intel Xeon).", "r²SCAN relaxation in our DFT code, 128 runs (158 atoms): 114 to 981 s each on 16 vCPUs (AMD EPYC, Intel Xeon).", "HSE06 single point in our DFT code, 4 runs (158 atoms): 711 to 928 s each on 16 vCPUs (Intel Xeon)."]}